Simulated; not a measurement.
{"formula": "LiPbP3O9", "space_group": "P-1", "property": "infrared spectrum", "method": {"name": "r²SCAN, from the harmonic vibrations at Γ and the Born charges", "program": "dft", "known_error": "In our tests of r²SCAN on 200 measured infrared and Raman lines of 41 crystals, half of the frequencies were within 1.6% and nine in ten within 7%, soft ones worst, but no intensity was compared with a measurement."}, "notes": ["By symmetry, the optical modes are 42Ag, seen in Raman spectra alone; and 39Au, seen in infrared spectra alone.", "Only a few kinds of bond are examined in naming a mode's motion, so it may also stretch others.", "The lines are at their harmonic, transverse frequencies. Stability away from Γ wasn't calculated. Intensities are areas, averaged over directions and for a mole of the formula as it's written. A relative one has the largest as 100, and is null where symmetry forbids the line. Only the main shares of the kinetic energy are given.", "The values leave out spin–orbit coupling.", "The remaining notes are on the crystal's structure and ground state.", "The gap in r²SCAN is typically 20 to 30% too narrow, by our tests.", "With spin–orbit coupling a gap in r²SCAN is usually too narrow, so it needn't be nearer the real one than the gap without."], "caution": "Some of these results are doubtful; see the notes after them.", "values": {"infrared_active_lines": 39, "strongest_line_cm-1": 873, "its_intensity_km_per_mol": 1349, "total_intensity_km_per_mol": 10713, "highest_polar_longitudinal_frequency_cm-1": 1329, "lines": [{"frequency_cm-1": 49, "symmetry": "Ag", "relative_intensity": null, "raman_active": true, "kinetic_energy": "Pb 95%"}, {"frequency_cm-1": 63, "symmetry": "Ag", "relative_intensity": null, "raman_active": true, "kinetic_energy": "Pb 85%"}, {"frequency_cm-1": 68, "symmetry": "Ag", "relative_intensity": null, "raman_active": true, "kinetic_energy": "Pb 65%, O 22%"}, {"frequency_cm-1": 76, "symmetry": "Au", "relative_intensity": 6, "raman_active": false, "kinetic_energy": "Pb 50%, O 30%, P 16%"}, {"frequency_cm-1": 78, "symmetry": "Ag", "relative_intensity": null, "raman_active": true, "kinetic_energy": "O 58%, Pb 28%"}, {"frequency_cm-1": 84, "symmetry": "Au", "relative_intensity": 6, "raman_active": false, "kinetic_energy": "Pb 49%, O 32%, P 17%"}, {"frequency_cm-1": 85, "symmetry": "Ag", "relative_intensity": null, "raman_active": true, "kinetic_energy": "O 66%, P 32%"}, {"frequency_cm-1": 88, "symmetry": "Au", "relative_intensity": 2, "raman_active": false, "kinetic_energy": "O 92%"}, {"frequency_cm-1": 93, "symmetry": "Au", "relative_intensity": 10, "raman_active": false, "kinetic_energy": "O 43%, Pb 37%, P 18%"}, {"frequency_cm-1": 103, "symmetry": "Ag", "relative_intensity": null, "raman_active": true, "kinetic_energy": "O 76%, P 19%"}, {"frequency_cm-1": 115, "symmetry": "Ag", "relative_intensity": null, "raman_active": true, "kinetic_energy": "O 59%, P 31%"}, {"frequency_cm-1": 117, "symmetry": "Au", "relative_intensity": 7, "raman_active": false, "kinetic_energy": "O 65%, Pb 17%, P 17%"}, {"frequency_cm-1": 131, "symmetry": "Au", "relative_intensity": 1, "raman_active": false, "kinetic_energy": "O 79%, P 19%"}, {"frequency_cm-1": 133, "symmetry": "Ag", "relative_intensity": null, "raman_active": true, "kinetic_energy": "O 71%, P 23%"}, {"frequency_cm-1": 139, "symmetry": "Ag", "relative_intensity": null, "raman_active": true, "kinetic_energy": "O 86%"}, {"frequency_cm-1": 161, "symmetry": "Ag", "relative_intensity": null, "raman_active": true, "kinetic_energy": "O 82%"}, {"frequency_cm-1": 170, "symmetry": "Au", "relative_intensity": 1, "raman_active": false, "kinetic_energy": "O 91%"}, {"frequency_cm-1": 175, "symmetry": "Au", "relative_intensity": 0, "raman_active": false, "kinetic_energy": "O 90%"}, {"frequency_cm-1": 175, "symmetry": "Ag", "relative_intensity": null, "raman_active": true, "kinetic_energy": "O 85%"}, {"frequency_cm-1": 188, "symmetry": "Ag", "relative_intensity": null, "raman_active": true, "kinetic_energy": "O 77%, P 17%"}, {"frequency_cm-1": 197, "symmetry": "Au", "relative_intensity": 0, "raman_active": false, "kinetic_energy": "O 81%, P 19%"}, {"frequency_cm-1": 209, "symmetry": "Ag", "relative_intensity": null, "raman_active": true, "kinetic_energy": "O 81%"}, {"frequency_cm-1": 217, "symmetry": "Au", "relative_intensity": 2, "raman_active": false, "kinetic_energy": "O 80%, P 16%"}, {"frequency_cm-1": 247, "symmetry": "Au", "relative_intensity": 5, "raman_active": false, "kinetic_energy": "O 69%, P 20%"}, {"frequency_cm-1": 259, "symmetry": "Au", "relative_intensity": 20, "raman_active": false, "kinetic_energy": "Li 65%, O 30%"}, {"frequency_cm-1": 262, "symmetry": "Ag", "relative_intensity": null, "raman_active": true, "kinetic_energy": "O 65%, Li 25%"}, {"frequency_cm-1": 268, "symmetry": "Ag", "relative_intensity": null, "raman_active": true, "kinetic_energy": "O 46%, Li 38%, P 16%"}, {"frequency_cm-1": 296, "symmetry": "Ag", "relative_intensity": null, "raman_active": true, "kinetic_energy": "O 74%, Li 17%"}, {"frequency_cm-1": 297, "symmetry": "Au", "relative_intensity": 5, "raman_active": false, "kinetic_energy": "O 90%"}, {"frequency_cm-1": 308, "symmetry": "Ag", "relative_intensity": null, "raman_active": true, "kinetic_energy": "O 78%, Li 16%"}, {"frequency_cm-1": 321, "symmetry": "Au", "relative_intensity": 8, "raman_active": false, "kinetic_energy": "O 86%"}, {"frequency_cm-1": 323, "symmetry": "Ag", "relative_intensity": null, "raman_active": true, "kinetic_energy": "O 86%"}, {"frequency_cm-1": 325, "symmetry": "Ag", "relative_intensity": null, "raman_active": true, "kinetic_energy": "Li 79%"}, {"frequency_cm-1": 328, "symmetry": "Au", "relative_intensity": 15, "raman_active": false, "kinetic_energy": "O 47%, Li 46%"}, {"frequency_cm-1": 341, "symmetry": "Au", "relative_intensity": 5, "raman_active": false, "kinetic_energy": "O 71%, Li 24%"}, {"frequency_cm-1": 357, "symmetry": "Ag", "relative_intensity": null, "raman_active": true, "kinetic_energy": "O 73%, Li 19%"}, {"frequency_cm-1": 368, "symmetry": "Au", "relative_intensity": 1, "raman_active": false, "kinetic_energy": "Li 50%, O 37%"}, {"frequency_cm-1": 379, "symmetry": "Au", "relative_intensity": 7, "raman_active": false, "kinetic_energy": "O 69%, Li 21%"}, {"frequency_cm-1": 381, "symmetry": "Ag", "relative_intensity": null, "raman_active": true, "kinetic_energy": "O 74%, P 17%"}, {"frequency_cm-1": 399, "symmetry": "Au", "relative_intensity": 3, "raman_active": false, "kinetic_energy": "O 63%, Li 27%"}, {"frequency_cm-1": 403, "symmetry": "Ag", "relative_intensity": null, "raman_active": true, "kinetic_energy": "O 60%, Li 37%"}, {"frequency_cm-1": 432, "symmetry": "Ag", "relative_intensity": null, "raman_active": true, "kinetic_energy": "O 72%, P 16%"}, {"frequency_cm-1": 438, "symmetry": "Au", "relative_intensity": 3, "raman_active": false, "kinetic_energy": "O 82%"}, {"frequency_cm-1": 448, "symmetry": "Au", "relative_intensity": 17, "raman_active": false, "kinetic_energy": "O 73%, P 22%"}, {"frequency_cm-1": 453, "symmetry": "Ag", "relative_intensity": null, "raman_active": true, "kinetic_energy": "O 74%, P 18%"}, {"frequency_cm-1": 459, "symmetry": "Au", "relative_intensity": 88, "raman_active": false, "kinetic_energy": "O 60%, P 38%"}, {"frequency_cm-1": 476, "symmetry": "Ag", "relative_intensity": null, "raman_active": true, "kinetic_energy": "O 65%, P 32%"}, {"frequency_cm-1": 488, "symmetry": "Ag", "relative_intensity": null, "raman_active": true, "kinetic_energy": "O 69%, P 29%"}, {"frequency_cm-1": 499, "symmetry": "Au", "relative_intensity": 2, "raman_active": false, "kinetic_energy": "O 74%, P 25%"}, {"frequency_cm-1": 516, "symmetry": "Au", "relative_intensity": 14, "raman_active": false, "kinetic_energy": "O 78%, P 21%"}, {"frequency_cm-1": 527, "symmetry": "Ag", "relative_intensity": null, "raman_active": true, "kinetic_energy": "O 77%, P 23%"}, {"frequency_cm-1": 529, "symmetry": "Au", "relative_intensity": 6, "raman_active": false, "kinetic_energy": "O 59%, P 36%"}, {"frequency_cm-1": 536, "symmetry": "Ag", "relative_intensity": null, "raman_active": true, "kinetic_energy": "O 65%, P 32%"}, {"frequency_cm-1": 556, "symmetry": "Au", "relative_intensity": 1, "raman_active": false, "kinetic_energy": "O 76%, P 21%"}, {"frequency_cm-1": 559, "symmetry": "Ag", "relative_intensity": null, "raman_active": true, "kinetic_energy": "O 80%, P 18%"}, {"frequency_cm-1": 571, "symmetry": "Au", "relative_intensity": 7, "raman_active": false, "kinetic_energy": "O 79%, P 20%"}, {"frequency_cm-1": 578, "symmetry": "Ag", "relative_intensity": null, "raman_active": true, "kinetic_energy": "O 75%, P 22%"}, {"frequency_cm-1": 691, "symmetry": "Au", "relative_intensity": 14, "raman_active": false, "kinetic_energy": "O 61%, P 38%"}, {"frequency_cm-1": 705, "symmetry": "Ag", "relative_intensity": null, "raman_active": true, "kinetic_energy": "O 62%, P 38%"}, {"frequency_cm-1": 720, "symmetry": "Au", "relative_intensity": 26, "raman_active": false, "kinetic_energy": "P 65%, O 35%", "motion": "stretches P–O"}, {"frequency_cm-1": 728, "symmetry": "Ag", "relative_intensity": null, "raman_active": true, "kinetic_energy": "P 64%, O 36%", "motion": "stretches P–O"}, {"frequency_cm-1": 759, "symmetry": "Ag", "relative_intensity": null, "raman_active": true, "kinetic_energy": "P 54%, O 46%", "motion": "stretches P–O"}, {"frequency_cm-1": 764, "symmetry": "Au", "relative_intensity": 4, "raman_active": false, "kinetic_energy": "P 55%, O 45%"}, {"frequency_cm-1": 872, "symmetry": "Ag", "relative_intensity": null, "raman_active": true, "kinetic_energy": "O 82%, P 18%", "motion": "stretches P–O"}, {"frequency_cm-1": 873, "symmetry": "Au", "relative_intensity": 100, "raman_active": false, "kinetic_energy": "O 82%, P 18%", "motion": "stretches P–O"}, {"frequency_cm-1": 1007, "symmetry": "Au", "relative_intensity": 98, "raman_active": false, "kinetic_energy": "O 82%, P 18%", "motion": "stretches P–O"}, {"frequency_cm-1": 1009, "symmetry": "Ag", "relative_intensity": null, "raman_active": true, "kinetic_energy": "O 84%, P 16%", "motion": "stretches P–O"}, {"frequency_cm-1": 1052, "symmetry": "Au", "relative_intensity": 65, "raman_active": false, "kinetic_energy": "O 75%, P 25%", "motion": "stretches P–O"}, {"frequency_cm-1": 1056, "symmetry": "Ag", "relative_intensity": null, "raman_active": true, "kinetic_energy": "O 72%, P 28%", "motion": "stretches P–O"}, {"frequency_cm-1": 1080, "symmetry": "Au", "relative_intensity": 7, "raman_active": false, "kinetic_energy": "O 86%", "motion": "stretches P–O"}, {"frequency_cm-1": 1084, "symmetry": "Ag", "relative_intensity": null, "raman_active": true, "kinetic_energy": "O 82%, P 18%", "motion": "stretches P–O"}, {"frequency_cm-1": 1091, "symmetry": "Au", "relative_intensity": 23, "raman_active": false, "kinetic_energy": "O 79%, P 21%", "motion": "stretches P–O"}, {"frequency_cm-1": 1095, "symmetry": "Ag", "relative_intensity": null, "raman_active": true, "kinetic_energy": "O 82%, P 18%", "motion": "stretches P–O"}, {"frequency_cm-1": 1143, "symmetry": "Au", "relative_intensity": 24, "raman_active": false, "kinetic_energy": "O 69%, P 30%", "motion": "stretches P–O"}, {"frequency_cm-1": 1165, "symmetry": "Ag", "relative_intensity": null, "raman_active": true, "kinetic_energy": "O 68%, P 32%", "motion": "stretches P–O"}, {"frequency_cm-1": 1178, "symmetry": "Au", "relative_intensity": 62, "raman_active": false, "kinetic_energy": "O 56%, P 44%", "motion": "stretches P–O"}, {"frequency_cm-1": 1186, "symmetry": "Ag", "relative_intensity": null, "raman_active": true, "kinetic_energy": "O 56%, P 44%", "motion": "stretches P–O"}, {"frequency_cm-1": 1229, "symmetry": "Ag", "relative_intensity": null, "raman_active": true, "kinetic_energy": "O 55%, P 45%", "motion": "stretches P–O"}, {"frequency_cm-1": 1244, "symmetry": "Au", "relative_intensity": 96, "raman_active": false, "kinetic_energy": "O 54%, P 46%", "motion": "stretches P–O"}, {"frequency_cm-1": 1254, "symmetry": "Ag", "relative_intensity": null, "raman_active": true, "kinetic_energy": "O 54%, P 46%", "motion": "stretches P–O"}, {"frequency_cm-1": 1288, "symmetry": "Au", "relative_intensity": 32, "raman_active": false, "kinetic_energy": "O 55%, P 45%", "motion": "stretches P–O"}]}, "structure": {"cell": {"a": 6.793, "b": 7.267, "c": 7.432, "alpha": 83.64, "beta": 79.53, "gamma": 82.07}, "sites": [["Li", "2i", 0.04, 0.1739, 0.1724], ["Pb", "2i", 0.4754, 0.7699, 0.8476], ["P", "2i", 0.0857, 0.6132, 0.2163], ["P", "2i", 0.2664, 0.842, 0.4395], ["P", "2i", 0.3489, 0.2808, 0.7719], ["O", "2i", 0.1262, 0.7464, 0.0491], ["O", "2i", 0.1415, 0.4098, 0.2027], ["O", "2i", 0.1494, 0.3517, 0.6924], ["O", "2i", 0.18, 0.6675, 0.3829], ["O", "2i", 0.2047, 0.8498, 0.6417], ["O", "2i", 0.233, 0.0095, 0.3103], ["O", "2i", 0.3243, 0.1138, 0.908], ["O", "2i", 0.4332, 0.4334, 0.8417], ["O", "2i", 0.4922, 0.2255, 0.5839]], "relaxed_in": "r²SCAN", "starting_structure": "a measured one from the Crystallography Open Database"}, "ground_state": {"method": "r²SCAN", "program": "dft", "energy_above_hull_meV_per_atom": 1, "magnetic_order": "none"}, "notes_on_the_results": {"notes": ["The second strongest line, at 1007 cm⁻¹, is 98% as strong as the strongest, so a small error could make them change places.", "The Born charges, as means over directions and each element's atoms, are 1.21 for Li, 3.31 for Pb, 3.66 for P and −1.72 for O. A line's dipole needn't follow from the mean Born charges, since their principal values run from −3.82 to −0.84 for O."]}, "run_times": {"this_property": ["r²SCAN DFPT Γ-point phonons, permittivity and Born charges with their ground state (28 atoms, 36 k-points, further k-points of its own for the field's response): 2.4 min on 16 vCPUs (Intel Xeon)."]}}